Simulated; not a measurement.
{"formula": "Ba2PtAu6Zn", "space_group": "C2/m", "property": "optical response and colour of a metal", "method": {"name": "r²SCAN", "program": "dft", "known_error": "In our tests on 21 metals, its reflectance near 633 nm missed the measured one by 4 percentage points in the median, but by 19 to 28 in copper, TiN and AuAl₂, and in an earlier test by 38 in VN."}, "notes": ["The spectrum is that of independent particles, without local fields or spin–orbit coupling. The free electrons' damping isn't calculated, but taken as 0.1 eV. The transitions between bands are smeared by 0.1 eV, and their lifetimes, which would smooth peaks and dips, are left out.", "A reflectance is a flat surface's at normal incidence, and the colour is that of its mirror reflection in daylight. They and ε are means over polarisations. The film is free-standing and has that mean ε, and the sunlight is AM1.5G. The sphere is far smaller than the wavelength, and a value for a range is a mean over photon energy.", "r²SCAN puts the filled d bands of Au too high, so any transitions from them begin too low, in a true metal by some tenths of an eV.", "The lowest plasmon is taken as the first energy at which ε₁ rises through zero with an ε₂ under 2, or under 5 if that zero is sharp."], "structure": {"cell": {"a": 13.024, "b": 5.623, "c": 9.016, "beta": 132.53}, "sites": [["Ba", "4i", 0.2698, 0, 0.8207], ["Pt", "2a", 0, 0, 0], ["Au", "4i", 0.2517, 0, 0.3788], ["Au", "8j", 0.0184, 0.2453, 0.2806], ["Zn", "2d", 0, 0.5, 0.5]], "relaxed_in": "r²SCAN", "starting_structure": "a calculated one from the Alexandria database"}, "values": {"unscreened_plasma_energy_of_free_electrons_eV": 3.6, "least_unscreened_plasma_energy_over_polarisations_eV": 2.84, "polarisation_of_plasmon_and_onset": "in the direction in which the crystal conducts best", "lowest_plasmon_eV": null, "interband_onset_eV": null, "reflectance_percent": {"450 nm": 47, "550 nm": 48, "633 nm": 48, "650 nm": 49}, "permittivity_at_633_nm": {"ε1": -0.59, "ε2": 13}, "interband_ε2": {"0.5 eV": 48, "0.75 eV": 34, "1 eV": 26, "1.25 eV": 19, "1.5 eV": 15, "2 eV": 13, "3 eV": 9.4, "5 eV": 5.2}, "plasmonic_quality_−ε1/ε2_at_633_nm": 0.04, "colour_CIELAB": {"L*": 75, "a*": 1, "b*": 1, "C*": 1}, "sunlight_absorbed_by_an_opaque_piece_percent": 46, "daylight_through_a_10_nm_film_percent": 34, "width_of_hyperbolic_range_eV": 0.0, "absorption_of_a_small_sphere_in_water_um2_per_um3": {"400 to 700 nm": 21, "700 to 1350 nm": 7.9}, "mean_interband_ε2_from_800_to_2500_nm": 27}, "ground_state": {"method": "r²SCAN", "program": "dft", "energy_above_hull_meV_per_atom": 97, "magnetic_order": "none"}, "notes_on_the_results": {"notes": ["The free electrons' plasma energy is 3.60 eV (4.1 along b, 3.8 at 6° from c and 2.8 nearly perpendicular to the bc plane). The plasmon is given for light polarised in the direction in which the crystal conducts best. That polarisation's ε₁ first rises through zero at 2.60 eV, but with an ε₂ of 10 that is too damped to count as a plasmon. That polarisation has no plasmon up to 21 eV.", "For light polarised in the direction in which the crystal conducts best, the ε₂ of the transitions between bands is already over 1 at 0.3 eV, the lowest energy that is looked at, so no onset is given.", "At 633 nm, by axis, ε is −4.8 + 15i nearly perpendicular to the ab plane, −1.1 + 13i along b and 4.1 + 12i at 4° from a. Depending on the polarisation, the reflectance runs from 41 to 56%, a contrast of 15 points.", "The absorption of a small sphere of it in water has no strong, clear peak between 0.5 and 5 eV, but rises to 69 μm² per μm³ by 5 eV. The sphere's plasmon needs ε₁ near −3.5 and a small ε₂.", "From 4.23 eV to 6.24 eV, ε₁ is negative for one polarisation and positive for another, and that is the widest of several such stretches. But to count as hyperbolic it has to be larger in size than ε₂ in both, and no such range is 0.05 eV wide. Within that stretch it comes nearest at 5.31 eV, where ε is −0.75 + 5.0i along b and 0.74 + 4.8i at 12° from c."]}, "run_times": {"this_property": ["r²SCAN single point with independent-particle optics (10 atoms, 256 k-points, 128-point k-mesh for the optics, 166 bands, k·p interpolation between the k-points): 78 s on 16 vCPUs (Intel Xeon)."]}}